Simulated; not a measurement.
{"formula": "Sr3B2Se6", "space_group": "C2/c", "property": "spin–orbit splittings at the band edges", "method": {"name": "r²SCAN with spin–orbit coupling", "program": "dft", "known_error": "In our tests on 11 semiconductors with no atom heavier than tellurium, r²SCAN's split-off energies were typically 5% under the measured ones (in Carrier and Wei, arXiv:cond-mat/0403409), while its gaps are usually too narrow, and its spin splittings have had only one test against measurement (Sakano et al., arXiv:1205.3005)."}, "notes": ["The bands, and so the gap, were made self-consistent with spin–orbit coupling, with no atom moved.", "The crystal has an inversion, which with time reversal keeps every level twofold, so no band's spins are split.", "Coordinates of k are in the reciprocal axes of the conventional cell.", "The remaining notes are on the crystal's structure and ground state.", "The gap in r²SCAN+rVV10 is typically 20 to 30% too narrow, by our tests."], "structure": {"cell": {"a": 10.536, "b": 6.936, "c": 16.098, "beta": 102.89}, "sites": [["Sr", "4e", 0, 0.0246, 0.25], ["Sr", "8f", 0.162, 0.4842, 0.5865], ["B", "8f", 0.1379, 0.3873, 0.8654], ["Se", "8f", 0.0717, 0.1884, 0.9328], ["Se", "8f", 0.1108, 0.3428, 0.3935], ["Se", "8f", 0.2229, 0.2946, 0.7773]], "relaxed_in": "r²SCAN+rVV10", "starting_structure": "a guess, made by putting other elements into another crystal's structure, and relaxing or resizing it with learned potentials"}, "values": {"r²SCAN_gap_without_the_coupling_eV": 2.19, "r²SCAN_gap_with_the_coupling_eV": 2.19, "valence_top_at": "near k = (0.33, 0, 0.33)", "conduction_bottom_at": "near k = (0.63, 0, 0.17)", "valence_spin_splitting_meV": 0, "valence_spin_splitting_coefficient_α_eV_Å": 0, "conduction_spin_splitting_meV": 0, "conduction_spin_splitting_coefficient_α_eV_Å": 0}, "ground_state": {"method": "r²SCAN+rVV10", "program": "dft", "energy_above_hull_meV_per_atom": 16, "magnetic_order": "none"}, "notes_on_the_results": {"notes": ["Without the coupling, neither edge is a threefold level that lies clear of the other bands, so no split-off energy is given."]}, "run_times": {"this_property": ["r²SCAN single point (22 atoms, 24 k-points): 16 s on 4 vCPUs (AMD EPYC).", "r²SCAN single point (22 atoms, 72 k-points): 16 s on 16 vCPUs (AMD EPYC).", "r²SCAN single point with band energies, 4 runs (22 atoms, 24 k-points): from 12 s (bands at 15 k-points) to 31 s (bands at 60 k-points) on 16 vCPUs (AMD EPYC), summing to 86 s.", "r²SCAN+SOC single point with band energies (22 atoms, 24 k-points, with a search for the band edges over many further k-points): 50 s on 16 vCPUs (AMD EPYC).", "Together these used 42 vCPU-minutes."]}}